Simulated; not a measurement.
{"formula": "Ba2SrAu6", "space_group": "P6/mmm", "property": "orbital make-up of the electronic states", "method": {"name": "r²SCAN, with Löwdin's projections of the states", "program": "our DFT code", "known_error": "In our tests on 61 crystals, our DFT code and VASP agreed within 0.05 eV on a centre and 1 point on a share nine times in ten, but another choice of orbitals often changes a share by 10 to 60% of itself, and typically moves a centre by 0.1 eV, or by 0.3 for an early metal's d and 0.7 for a metal's p."}, "notes": ["Our DFT code projects the states on free atoms' orbitals, made orthogonal by Löwdin's method, and our own script averages over energy, so counts and shares are approximate.", "A shell's centre is the mean energy of the middle 80% of its filled states, over all its element's atoms, and its marks are the means around their 10% and 90% points. Its count includes its share of the bonds, so a formally empty shell has one too.", "Energies are from the Fermi level, and states are counted down to −12 eV, or −17 for Ba 5p. A shell may have gaps between its marks, so its centre is a mean and needn't be a level. Weight in a distant band can pull a mark far out, and the centre too.", "Densities of states are of both spins, and are converged to about 5%, except beside narrow peaks and in dips. Those at the Fermi level are averaged over about 0.1 eV, so beside a steep edge they take in its tail.", "The empty d shells of Ba and Sr are projected on for the shares, and not for the counts.", "The d shells of Ba and Sr are wide enough to take in part of the neighbours' states, so their weight at the Fermi level can be too high.", "These states are calculated without spin–orbit coupling, which would split Au 5d and Ba 5p."], "caution": "Some of these results are doubtful; see the notes after them.", "values": {"filled_shells": {"Ba 5p": {"electrons_per_atom": 6.0, "centre_eV": -13.91, "lower_mark_eV": -14.1, "upper_mark_eV": -13.6}, "Au 5d": {"electrons_per_atom": 9.8, "centre_eV": -4.42, "lower_mark_eV": -5.6, "upper_mark_eV": -3.2}}, "states_at_the_fermi_level_per_eV_per_atom": 0.3, "mean_states_per_eV_per_atom_in_ranges_from_the_fermi_level": {"−1.5 to 0 eV": 0.24, "−0.3 to 0 eV": 0.26, "0 to 0.3 eV": 0.33, "0 to 1.5 eV": 0.59}, "shares_at_the_fermi_level_percent": {"Ba 5d": 26, "Sr 4d": 11, "Au 5d": 9, "the rest": 53}, "states_at_the_fermi_level_per_eV_per_atom_of_its_element": {"Ba 5d": 0.36, "Sr 4d": 0.3, "Au 5d": 0.042}}, "structure": {"cell": {"a": 8.326, "c": 4.118}, "sites": [["Ba", "2c", "1/3", "2/3", 0], ["Sr", "1a", 0, 0, 0], ["Au", "6k", 0.3311, 0, 0.5]], "relaxed_in": "r²SCAN", "starting_structure": "a calculated one from the Alexandria database"}, "ground_state": {"method": "r²SCAN", "program": "our DFT code", "energy_above_hull_meV_per_atom": 9, "magnetic_order": "none"}, "notes_on_the_results": {"notes": ["Within 1.5 eV of the Fermi level the density of states, per eV and atom and averaged over about 0.1 eV, is highest (0.87) at +1.40 eV. Within 1.5 eV of the Fermi level it is lowest (0.20) at −0.85 eV.", "The rest of the states lies in shells that aren't named, such as most elements' outer s, or in no orbital, as between the atoms. At the Fermi level it is so large that the named shells are a poor description. Most metals' empty p shells aren't projected on, so their neighbours' counts and shares take in part of that weight."]}, "run_times": {"this_property": ["Our DFT code, r²SCAN single point with density of states, 2 runs (9 atoms, 225 k-points, 1,296-point k-mesh for the density of states): 16 to 18 s each on 16 vCPUs (AMD EPYC).", "Of these, the runs added for the analysis of the shells (methods run: r²SCAN) used 4.3 vCPU-minutes.", "Of these, the runs added for the analysis of the Fermi level (methods run: r²SCAN) used 4.8 vCPU-minutes.", "A calculation may also rest on runs that weren't added for it."]}}